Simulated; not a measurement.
{"formula": "Ca3Ga2O6", "space_group": "I4/mmm", "property": "surface energy and band edges", "of": {"face": "(0 0 1)", "termination": "O, with Ca at 0.34 Å beneath it as cut"}, "method": {"name": "r²SCAN on a slab, with HSE06 for the band edges that are marked so", "program": "dft", "known_error": "In our tests on ten faces, ionisation energies were on average 0.4 eV off in HSE06 and 0.8 in r²SCAN, and up to 1.1 and 1.7 too low (MgO), and seven faces' affinities 0.3 and 0.4 eV off on average, and up to 0.9 and 1.2; the surface energy is untested."}, "notes": ["The cut breaks 14.1 Ca–O (2.23 Å) bonds per nm², for the two new faces together.", "The slab is bare and stoichiometric. A learned potential (PET-OMat) chose its cut and starting positions, from which r²SCAN relaxed it, with its middle held. A reconstruction may have been missed.", "The remaining notes are on the crystal's structure and ground state.", "The gap in r²SCAN is typically 20 to 30% too narrow, by our tests."], "structure": {"cell": {"a": 3.766, "c": 18.958}, "sites": [["Ca", "2a", 0, 0, 0], ["Ca", "4e", 0, 0, 0.1821], ["Ga", "4e", 0, 0, 0.3977], ["O", "4e", 0, 0, 0.2999], ["O", "8g", 0, 0.5, 0.0818]], "relaxed_in": "r²SCAN", "starting_structure": "a calculated one from the Open Quantum Materials Database", "slab": {"atoms": 66, "thickness_A": 28.4, "surface_cell": {"a": 3.77, "b": 7.53, "gamma": 90.0}}}, "values": {"surface_energy_J_per_m2": 1.05, "ionisation_energy_eV": 4.87, "electron_affinity_eV": 2.63, "ionisation_energy_hse06_eV": 5.63, "electron_affinity_hse06_eV": 2.33, "gap_at_face_eV": 2.24, "tensile_surface_stress_averaged_over_directions_N_per_m": 2.1, "outer_atoms_move_out_from_slab_middle_A": {"O": 0.03}}, "ground_state": {"method": "r²SCAN", "program": "dft", "energy_above_hull_meV_per_atom": 68, "magnetic_order": "none"}, "notes_on_the_results": {"notes": ["Relaxing doubles the face's cell."]}, "run_times": {"this_property": ["The learned potential PET-OMat, first guess at the structure, which DFT may not use (11 atoms): 10 s on 4 vCPUs (Intel Xeon).", "The learned potential PET-OMat, screening and relaxations of candidate slabs, 3 runs (at most 128 atoms): from 75 s (1 face) to 8.6 min (13 faces) on 16 vCPUs (AMD EPYC), summing to 12 min.", "r²SCAN relaxation in a fixed cell, 6 runs (cell with vacuum): from 18 s (33 atoms, 10 k-points, 6 steps) to 75 s (66 atoms, 10 k-points, 9 steps) on 16 vCPUs (AMD EPYC), summing to 3.9 min.", "r²SCAN single point, 9 runs: from 16 s (33 atoms, 18 k-points, cell with vacuum) to 4.2 min (66 atoms, 75 k-points, cell with vacuum) on 16 vCPUs (AMD EPYC), summing to 8.1 min.", "r²SCAN single point, 3 runs: from 12 s (11 atoms, 96 k-points) to 36 s (44 atoms, 8 k-points, cell with vacuum) on 4 vCPUs (AMD EPYC), summing to 76 s.", "r²SCAN single point, 2 runs: 16 s (22 atoms, 54 k-points) and 20 s (11 atoms, 126 k-points) on 4 vCPUs.", "r²SCAN single point with band energies, 3 runs (cell with vacuum): from 60 s (55 atoms, 18 k-points, bands at 24 k-points) to 95 s (66 atoms, 12 k-points, bands at 24 k-points) on 16 vCPUs (AMD EPYC), summing to 4.0 min.", "r²SCAN single point with band energies, 2 runs (11 atoms, bands at 1 k-point): 6 s (64 k-points) and 7 s (72 k-points) on 4 vCPUs (AMD EPYC).", "HSE06 single point with band energies (11 atoms, 72 k-points, bands at 1 k-point): 9 s on 16 vCPUs (AMD EPYC).", "HSE06 single point, 2 runs (8 k-points, cell with vacuum): 51 s (33 atoms) and 75 s (44 atoms) on 16 vCPUs (AMD EPYC).", "Together these used 8.3 vCPU-hours.", "These runs were for 3 cuts of its faces together."]}}